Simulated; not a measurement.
{"material": "ZrO2 with Al on 6.25% of the cation sites and Ta on 6.25% of the cation sites, stress-free", "wanted": "its permittivity, stiffness and piezoelectric constants", "series": ["Fluorite oxides with 2 Al on cation sites and 2 Ta on cation sites, in a cell of 32 formula units, stress-free: the host changes", "ZrO2 with 2 Al on cation sites and 2 X on cation sites, in a cell of 32 formula units, stress-free: the element X changes", "ZrO2 with n Al on cation sites and n Ta on cation sites, in a cell of 32 formula units, stress-free: the number n changes", "ZrO2 with 2 X on cation sites and 2 Ta on cation sites, in a cell of 32 formula units, stress-free: the element X changes"], "method": "Plane-wave PAW DFT in our DFT code, at 0 K, in a neutral periodic cell of 32 formula units, Zr28Al2Ta2O64, with a smooth cutoff centred at 570 eV (510 in HSE06). Structures were searched with the learned potential PET-MAD, and relaxed on the forces of r²SCAN+rVV10. The cations are in one fixed quasi-random arrangement. The search for the tetragonal phase leans against forms in which Hf and Zr lose their eighth bond, so such a form can lie lower. The cell's edges are relaxed and its angles held, but for the monoclinic one. Values in r²SCAN, PBEsol, LDA and HSE06 are each relaxed again in that functional, on its own lattice. Gaps are between the last filled and the first empty level on four k-points that include Γ, after a search for lower electronic states. Optical permittivities and Born charges are by perturbation theory, on k-points that our DFT code refines. The ions' harmonic response, the stiffness and the Berry phases are by finite differences on the k-point (¼, ¼, ¼), and in HSE06 on those four points.", "definitions": "Permittivities are relative and at fixed strain, stiffnesses are at fixed field, and piezoelectric constants are the proper ones. All are those of one domain, with no part from moving walls, hopping defects or a change of phase. Axes 1, 2 and 3 are x, y and z, which lie along or near each cell's a, b and c. In the polar phase a is the long axis, and c points along the polarisation as counted from the fluorite structure. The tetragonal phase has a cell like the fluorite's, and its fourfold axis is that of its largest shift, which is usually a. d33f is along c, with the plane across it clamped. A mean is a third of the trace. The effective polar frequency is that at which one vibration with all the Born charges' strength would give the ions' part of the permittivity. The shifts are means along axis 3, for a field or a strain along it, and linearity is tested only there. Coordinations are Hoppe's effective ones.", "known_errors": ["Mean errors of r²SCAN+rVV10 against measurements at room temperature, with marks that were set beforehand: monoclinic and polar fluorites' static permittivity, 17% on 4 values (mark 25%); bulk yttria-stabilised zirconia's static permittivity, 21% on 4 values (mark 20%) and 44% on 1 change with doping, which misses; doped tetragonal and cubic films' static permittivity, 41% on 6 values (mark 25%), which misses; yttria-stabilised zirconia's optical permittivity, 9% on 1 value (mark 10%).", "For HfO2 and its alloys alone, the sizes were off by these amounts: static permittivity −31 to +145% (8 values).", "For ZrO2 and its alloys alone, the sizes were off by these amounts: static permittivity −11 to +27% (6 values); optical permittivity +9% (1 value).", "Laboratories differ by up to about half on these permittivities. Stiffnesses, piezoelectric constants, strained films and uncompensated vacancies weren't checked against measurements.", "Against denser k-meshes, in one or two doped cells, the semilocal permittivities, stiffnesses and e33 moved by 0.2% at most, and the shears' e by under 2%, but the one k-point splits tetragonal HfO2's two equal principal values by up to 6%.", "In 16 polar cells VASP, along our DFT code's patterns of shifts, differed on average by 2.9% in the ions' part of ε33, 3.7% in e33 and 0.6% in C33.", "In 3 doped hafnias, the standard deviation between two or three quasi-random arrangements was 0 to 2% in the monoclinic phase's mean static permittivity, 1 to 5% in the polar one's, 18 to 39% in the tetragonal one's and 7 to 43% in e33.", "In 5 doped zirconias, the standard deviation between two or three quasi-random arrangements was 0 to 1% in the monoclinic phase's mean static permittivity, 1 to 10% in the polar one's, 2 to 7% in the tetragonal one's and 3 to 32% in e33."], "doubts": ["Some of these results are doubtful; see the notes after them."], "phases": {"polar orthorhombic (Pca2₁)": {"mean_static_permittivity": {"r²SCAN+rVV10": 26.0, "r²SCAN": 27.4, "PBEsol": 27.0, "LDA": 25.1, "HSE06": 26.6}, "static_permittivity_11_22_33": {"r²SCAN+rVV10": [20.7, 27.8, 29.4], "r²SCAN": [21.1, 29.8, 31.3], "PBEsol": [21.9, 29.5, 29.7], "LDA": [20.7, 27.1, 27.4], "HSE06": [20.5, 28.9, 30.3]}, "mean_optical_permittivity": {"r²SCAN+rVV10": 5.0, "r²SCAN": 4.97, "PBEsol": 5.46, "LDA": 5.45, "HSE06": 4.63}, "e33_C_per_m2": {"r²SCAN+rVV10": -1.88, "r²SCAN": -1.88, "PBEsol": -1.74, "LDA": -1.89, "HSE06": -1.89}, "e31_C_per_m2": {"r²SCAN+rVV10": -2.53, "r²SCAN": -3.05, "PBEsol": -2.3, "LDA": -1.78, "HSE06": -3.25}, "e32_C_per_m2": {"r²SCAN+rVV10": -2.17, "r²SCAN": -2.24, "PBEsol": -2.0, "LDA": -1.91, "HSE06": -2.17}, "e15_C_per_m2": {"r²SCAN+rVV10": -0.4, "r²SCAN": -0.51, "PBEsol": -0.38, "LDA": -0.27, "HSE06": -0.58}, "e24_C_per_m2": {"r²SCAN+rVV10": 0.85, "r²SCAN": 0.87, "PBEsol": 0.89, "LDA": 0.89, "HSE06": 0.74}, "d33_pm_per_V": {"r²SCAN+rVV10": -2.6, "r²SCAN": -2.4, "PBEsol": -2.4, "LDA": -3.2, "HSE06": -2.5}, "d31_pm_per_V": {"r²SCAN+rVV10": -6.1, "r²SCAN": -9.6, "PBEsol": -5.4, "LDA": -2.7, "HSE06": -11.5}, "d32_pm_per_V": {"r²SCAN+rVV10": -3.0, "r²SCAN": -2.7, "PBEsol": -2.8, "LDA": -2.8, "HSE06": -2.1}, "d15_pm_per_V": {"r²SCAN+rVV10": -5.4, "r²SCAN": -8.5, "PBEsol": -5.4, "LDA": -3.2, "HSE06": -10.5}, "d24_pm_per_V": {"r²SCAN+rVV10": 10.6, "r²SCAN": 11.1, "PBEsol": 11.7, "LDA": 11.0, "HSE06": 9.0}, "d33f_pm_per_V": {"r²SCAN+rVV10": -4.98, "r²SCAN": -5.07, "PBEsol": -4.76, "LDA": -4.98, "HSE06": -5.04}, "C11_C22_C33_GPa": {"r²SCAN+rVV10": [320, 377, 380], "r²SCAN": [280, 374, 378], "PBEsol": [317, 366, 366], "LDA": [366, 385, 379], "HSE06": [265, 386, 388]}, "C23_C13_C12_GPa": {"r²SCAN+rVV10": [126, 91, 120], "r²SCAN": [124, 76, 104], "PBEsol": [125, 95, 123], "LDA": [132, 114, 146], "HSE06": [126, 67, 100]}, "C44_C55_C66_GPa": {"r²SCAN+rVV10": [82, 73, 112], "r²SCAN": [80, 62, 103], "PBEsol": [77, 70, 107], "LDA": [82, 82, 118], "HSE06": [83, 57, 103]}, "Hill_bulk_and_shear_moduli_GPa": {"r²SCAN+rVV10": [193, 100], "r²SCAN": [179, 94], "PBEsol": [192, 96], "LDA": [213, 103], "HSE06": [175, 94]}, "gap_eV": {"r²SCAN+rVV10": 4.17, "r²SCAN": 4.18, "PBEsol": 3.68, "LDA": 3.67, "HSE06": 5.36}, "lattice_constants_A": {"r²SCAN+rVV10": [5.273, 5.019, 5.056], "r²SCAN": [5.295, 5.03, 5.07], "PBEsol": [5.257, 5.012, 5.045], "LDA": [5.208, 4.977, 5.005], "HSE06": [5.281, 5.015, 5.056]}, "what_explains_them_in_r²SCAN+rVV10": {"volume_per_cation_site_A3": 33.45, "density_g_per_cm3": 6.196, "by_element": {"Al": {"coordination": 5.7, "bond_A": 1.962, "bader_charge_e": 2.6, "mean_born_charge_e": 3.47, "shift_against_O_pm_per_MV_per_cm": 0.52, "shift_against_O_pm_per_percent_of_strain": -0.45}, "Zr": {"coordination": 6.6, "bond_A": 2.137, "bader_charge_e": 2.69, "mean_born_charge_e": 5.35, "shift_against_O_pm_per_MV_per_cm": 1.05, "shift_against_O_pm_per_percent_of_strain": -1.37}, "Ta": {"coordination": 6.4, "bond_A": 2.033, "bader_charge_e": 3.03, "mean_born_charge_e": 6.24, "shift_against_O_pm_per_MV_per_cm": 0.79, "shift_against_O_pm_per_percent_of_strain": -0.83}, "O": {"coordination": 3.3, "bond_A": 2.116, "bader_charge_e": -1.35, "mean_born_charge_e": -2.65}}, "largest_shear_stress_that_the_held_shape_leaves_GPa": 1.7, "anions'_mean_polar_shift_A": 0.251, "effective_polar_frequency_per_cm": 299, "ions'_part_of_the_permittivity_33": {"linear": 24.4, "between fields of ±1 MV/cm": 24.5}, "with_the_ions_clamped": {"e33_C_per_m2": 0.61, "C33_GPa": 437}, "ions'_part_of_e33_C_per_m2": {"linear": -2.49, "between strains of ±0.5%": -2.49}}}, "tetragonal (P4₂/nmc)": {"mean_static_permittivity": {"r²SCAN+rVV10": 50.5, "r²SCAN": 87.7, "PBEsol": 99.0, "LDA": 45.5, "HSE06": 27.9}, "static_permittivity's_principal_values": {"r²SCAN+rVV10": [18.0, 48.6, 84.8], "r²SCAN": [18.1, 46.0, 199.0], "PBEsol": [19.2, 54.4, 223.3], "LDA": [20.0, 53.5, 62.9], "HSE06": [17.6, 31.2, 34.7]}, "mean_optical_permittivity": {"r²SCAN+rVV10": 4.99, "r²SCAN": 4.95, "PBEsol": 5.44, "LDA": 5.49, "HSE06": 4.58}, "gap_eV": {"r²SCAN+rVV10": 4.28, "r²SCAN": 4.3, "PBEsol": 3.76, "LDA": 3.68, "HSE06": 5.47}, "lattice_constants_A": {"r²SCAN+rVV10": [5.239, 5.055, 5.063], "r²SCAN": [5.268, 5.067, 5.076], "PBEsol": [5.22, 5.046, 5.053], "LDA": [5.131, 5.006, 5.014], "HSE06": [5.26, 5.079, 5.062]}, "share_of_Hf_and_Zr_with_eight_bonds_of_those_that_vacancies_allow": {"r²SCAN+rVV10": 0.75, "r²SCAN": 0.68, "PBEsol": 0.68, "LDA": 0.96, "HSE06": 0.39}, "no_value": {"r²SCAN+rVV10": "It's unstable against some strain, so nothing that rests on its stiffness is given."}, "what_explains_them_in_r²SCAN+rVV10": {"volume_per_cation_site_A3": 33.52, "density_g_per_cm3": 6.182, "by_element": {"Al": {"coordination": 4.0, "bond_A": 1.812, "bader_charge_e": 2.59, "mean_born_charge_e": 3.27, "shift_against_O_pm_per_MV_per_cm": 1.54}, "Zr": {"coordination": 6.3, "bond_A": 2.134, "bader_charge_e": 2.69, "mean_born_charge_e": 5.39, "shift_against_O_pm_per_MV_per_cm": 2.35}, "Ta": {"coordination": 6.0, "bond_A": 2.006, "bader_charge_e": 3.04, "mean_born_charge_e": 6.31, "shift_against_O_pm_per_MV_per_cm": 1.41}, "O": {"coordination": 3.0, "bond_A": 2.095, "bader_charge_e": -1.35, "mean_born_charge_e": -2.66}}, "largest_shear_stress_that_the_held_shape_leaves_GPa": 0.2, "anions'_mean_tetragonal_shift_along_a_b_c_A": [0.33, 0.02, 0.04], "effective_polar_frequency_per_cm": 203, "ions'_part_of_the_permittivity_33": {"linear": 56.4, "between fields of ±1 MV/cm": 53.3}}}, "monoclinic (P2₁/c)": {"mean_static_permittivity": {"r²SCAN+rVV10": 19.9, "r²SCAN": 20.3, "PBEsol": 20.8, "LDA": 19.7, "HSE06": 19.5}, "static_permittivity's_principal_values": {"r²SCAN+rVV10": [16.5, 20.8, 22.5], "r²SCAN": [16.8, 21.1, 22.9], "PBEsol": [17.2, 21.7, 23.5], "LDA": [16.3, 20.6, 22.3], "HSE06": [16.5, 20.2, 21.9]}, "mean_optical_permittivity": {"r²SCAN+rVV10": 4.84, "r²SCAN": 4.81, "PBEsol": 5.27, "LDA": 5.26, "HSE06": 4.49}, "Hill_bulk_and_shear_moduli_GPa": {"r²SCAN+rVV10": [195, 86]}, "gap_eV": {"r²SCAN+rVV10": 4.01, "r²SCAN": 4.06, "PBEsol": 3.48, "LDA": 3.45, "HSE06": 5.22}, "lattice_constants_A": {"r²SCAN+rVV10": [5.311, 5.106, 5.157], "r²SCAN": [5.338, 5.123, 5.157], "PBEsol": [5.295, 5.098, 5.154], "LDA": [5.241, 5.057, 5.124], "HSE06": [5.323, 5.116, 5.139]}, "what_explains_them_in_r²SCAN+rVV10": {"angles_deg": [90.0, 90.0, 98.9], "volume_per_cation_site_A3": 34.55, "density_g_per_cm3": 5.999, "by_element": {"Al": {"coordination": 5.4, "bond_A": 1.948, "bader_charge_e": 2.6, "mean_born_charge_e": 3.52, "shift_against_O_pm_per_MV_per_cm": 0.82}, "Zr": {"coordination": 6.6, "bond_A": 2.133, "bader_charge_e": 2.68, "mean_born_charge_e": 5.28, "shift_against_O_pm_per_MV_per_cm": 0.57}, "Ta": {"coordination": 6.6, "bond_A": 2.039, "bader_charge_e": 3.04, "mean_born_charge_e": 6.33, "shift_against_O_pm_per_MV_per_cm": 0.56}, "O": {"coordination": 3.3, "bond_A": 2.116, "bader_charge_e": -1.35, "mean_born_charge_e": -2.62}}, "largest_shear_stress_that_the_held_shape_leaves_GPa": 1.0, "effective_polar_frequency_per_cm": 347, "ions'_part_of_the_permittivity_33": {"linear": 15.9, "between fields of ±1 MV/cm": 15.9}}}}, "changes": {"from": "ZrO2, stress-free", "the polar phase's mean static permittivity": {"r²SCAN+rVV10": 1.0, "r²SCAN": 1.6, "PBEsol": 0.6, "LDA": 0.6, "HSE06": 1.8, "methods_agree_on_the_sign": "yes"}, "the polar phase's e33, in C/m²": {"r²SCAN+rVV10": -0.22, "r²SCAN": -0.4, "PBEsol": -0.18, "LDA": -0.11, "HSE06": -0.48, "methods_agree_on_the_sign": "yes"}, "the polar phase's d33 with its plane clamped, in pm/V": {"r²SCAN+rVV10": -0.55, "r²SCAN": -1.17, "PBEsol": -0.47, "LDA": -0.22, "HSE06": -1.48, "methods_agree_on_the_sign": "yes"}, "the tetragonal phase's mean static permittivity": {"r²SCAN+rVV10": 1.8, "r²SCAN": 30.9, "PBEsol": 47.5, "LDA": 5.3, "HSE06": -24.4, "methods_agree_on_the_sign": "no"}, "the monoclinic phase's mean static permittivity": {"r²SCAN+rVV10": 0.1, "r²SCAN": 0.2, "PBEsol": 0.2, "LDA": 0.2, "HSE06": 0.3, "methods_agree_on_the_sign": "too close to tell"}}, "r²SCAN+rVV10_structure_of_the_polar_phase": {"cell_A": [[10.545, 0.0, 0.0], [0.0, 10.038, 0.0], [0.0, 0.0, 10.112]], "fractional_positions": {"Al": "0.9692 0.0022 0.9865; 0.4653 0.5050 0.4872", "Zr": "0.9826 0.9883 0.5045; 0.0156 0.7644 0.7595; 0.0157 0.7640 0.2476; 0.9874 0.4894 0.0001; 0.9919 0.4936 0.4986; 0.0163 0.2531 0.7482; 0.0158 0.2494 0.2440; 0.7619 0.9903 0.7526; 0.7692 0.9933 0.2466; 0.7392 0.7585 0.0006; 0.7319 0.7511 0.5002; 0.7682 0.4942 0.2536; 0.7322 0.2566 0.0069; 0.7383 0.2595 0.5018; 0.4917 0.9939 0.9960; 0.4868 0.9910 0.5033; 0.5127 0.7478 0.7419; 0.5157 0.7570 0.2508; 0.4843 0.4895 0.0058; 0.5161 0.2637 0.7488; 0.2653 0.9902 0.7557; 0.2676 0.9907 0.2468; 0.2374 0.7585 0.0011; 0.2331 0.7589 0.5024; 0.2697 0.4915 0.7470; 0.2625 0.4919 0.2516; 0.2311 0.2488 0.9982; 0.2387 0.2567 0.4979", "Ta": "0.7708 0.4895 0.7516; 0.5159 0.2674 0.2627", "O": "0.8629 0.8595 0.8760; 0.8826 0.8527 0.6265; 0.8627 0.8557 0.3734; 0.8993 0.8700 0.1184; 0.9302 0.5887 0.8204; 0.8154 0.5855 0.5808; 0.9320 0.5948 0.3260; 0.8198 0.5920 0.0753; 0.8579 0.3588 0.8714; 0.8954 0.3619 0.6263; 0.8632 0.3590 0.3756; 0.8854 0.3556 0.1236; 0.9312 0.0908 0.8262; 0.8177 0.0932 0.5789; 0.9278 0.0942 0.3297; 0.8214 0.0921 0.0685; 0.6134 0.8811 0.8707; 0.6337 0.8865 0.6220; 0.6148 0.8981 0.3719; 0.6432 0.8922 0.1214; 0.6877 0.6466 0.8153; 0.5634 0.6423 0.5645; 0.6840 0.6605 0.3197; 0.5707 0.6559 0.0712; 0.6181 0.3978 0.8811; 0.6599 0.3799 0.6445; 0.5988 0.3953 0.3929; 0.6318 0.3915 0.1385; 0.6756 0.1506 0.8369; 0.5716 0.1559 0.5752; 0.6800 0.1704 0.3164; 0.5649 0.1608 0.0876; 0.3645 0.8557 0.8744; 0.3842 0.8557 0.6250; 0.3657 0.8615 0.3745; 0.3971 0.8586 0.1223; 0.4321 0.5905 0.8284; 0.3204 0.5923 0.5678; 0.4315 0.5918 0.3250; 0.3179 0.5877 0.0755; 0.3648 0.3538 0.8760; 0.4034 0.3719 0.6191; 0.3666 0.3595 0.3746; 0.3908 0.3481 0.1327; 0.4341 0.0916 0.8199; 0.3197 0.0922 0.5737; 0.4371 0.1072 0.3239; 0.3197 0.0856 0.0663; 0.1055 0.9005 0.8929; 0.1330 0.8942 0.6330; 0.1134 0.8955 0.3803; 0.1539 0.8739 0.1399; 0.1827 0.6610 0.8203; 0.0670 0.6599 0.5770; 0.1799 0.6552 0.3285; 0.0688 0.6524 0.0729; 0.1126 0.3918 0.8717; 0.1441 0.3909 0.6216; 0.1136 0.3895 0.3711; 0.1367 0.3850 0.1217; 0.1847 0.1605 0.8170; 0.0685 0.1574 0.5696; 0.1851 0.1582 0.3186; 0.0652 0.1391 0.0681"}}, "notes_on_the_results": {"doubts": ["In r²SCAN+rVV10, r²SCAN, PBEsol and HSE06 the tetragonal cell has distorted with the cell's own period, and only 39 to 75% of the Hf and Zr that could have eight bonds keep them. That can halve its permittivity. The other methods are in a less distorted form.", "In r²SCAN+rVV10 the tetragonal cell would deform if it were wholly free, so its permittivity is only that of a held cell. The other methods weren't tested for that.", "The methods disagree widely on the tetragonal phase's mean static permittivity: from 27.9 to 99.0."]}, "run_times": ["one phase's search with PET-MAD, and its r²SCAN+rVV10 relaxations in our DFT code, 6 runs (96 atoms): 226 to 696 s each on 8 vCPUs (AMD EPYC).", "r²SCAN+rVV10 relaxations and responses to fields and strains, for 3 phases, in our DFT code (96 atoms): 3,396 s on 16 vCPUs (AMD EPYC).", "the phases relaxed again in r²SCAN, in our DFT code, with steps from PET-MAD (96 atoms): 254 s on 8 vCPUs (AMD EPYC).", "r²SCAN relaxations and responses to fields and strains, for 3 phases, in our DFT code (96 atoms): 1,959 s on 16 vCPUs (AMD EPYC).", "the phases relaxed again in PBEsol, in our DFT code, with steps from PET-MAD (96 atoms): 130 s on 8 vCPUs (AMD EPYC).", "PBEsol relaxations and responses to fields and strains, for 3 phases, in our DFT code (96 atoms): 1,289 s on 16 vCPUs (AMD EPYC).", "the phases relaxed again in LDA, in our DFT code, with steps from PET-MAD (96 atoms): 198 s on 8 vCPUs (AMD EPYC).", "LDA relaxations and responses to fields and strains, for 3 phases, in our DFT code (96 atoms): 1,147 s on 16 vCPUs (AMD EPYC).", "HSE06 relaxations and responses to fields and strains, for 3 phases, in our DFT code (96 atoms): 394 s on one H200."]}